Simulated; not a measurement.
{"formula": "Ba2Sb2O5", "space_group": "P2_1/c", "property": "refractive index and optical absorption", "method": {"name": "r²SCAN by independent particles, moved to HSE06's gap, without excitons, local fields, phonons or spin–orbit coupling", "program": "dft", "known_error": "In our tests on 54 crystals with direct gaps over 1.2 eV, it missed the refractive index measured below the gap by 3% on average, while Abbe numbers were about a quarter too high, and absorption near the edge was often only half the measured."}, "notes": ["Local fields, which are strong in a molecule or a molecular ion, would lower the index most along its bonds, and can halve the birefringence. If p, d or f levels of Sb form a band edge, spin–orbit coupling mixes them, which can brighten a weak or forbidden transition, though not one that parity forbids, and can shrink the spread between polarisations.", "The onsets share the error of HSE06's gap. In our tests on 31 oxides and halides of Zn, Cd, Ga, In, Ge, Sn or Sb, HSE06's gap was nearly always narrower than the measured one, by 0.55 eV on average.", "Coordinates of k are in the reciprocal axes of the conventional cell.", "The remaining notes are on the crystal's structure and ground state.", "The gap in r²SCAN is typically 20 to 30% too narrow, by our tests."], "caution": "The crystal's structure or ground state is in some doubt; see the notes after the results.", "structure": {"cell": {"a": 7.213, "b": 7.579, "c": 5.968, "beta": 95.42}, "sites": [["Ba", "4e", 0.3572, 0.0764, 0.2391], ["Sb", "4e", 0.1365, 0.6149, 0.242], ["O", "2a", 0, 0, 0], ["O", "4e", 0.3087, 0.0808, 0.7179], ["O", "4e", 0.3145, 0.7409, 0.4568]], "relaxed_in": "r²SCAN", "starting_structure": "a guess, made by putting other elements into another crystal's structure, and relaxing or resizing it with learned potentials"}, "values": {"refractive_index_at_long_wavelengths": 2.12, "electronic_permittivity": 4.51, "refractive_index_at_589_nm": 2.22, "refractive_index_at_589_nm_by_polarisation": {"at 26° from a": 2.14, "along b": 2.19, "at 21° from c": 2.32}, "birefringence_at_long_wavelengths": 0.134, "birefringence_at_589_nm": 0.18, "abbe_number": null, "onset_of_direct_absorption_at_1_per_μm_eV": 2.79, "onset_above_band_gap_eV": 0.06, "onset_of_direct_absorption_at_10_per_μm_eV": 3.92, "direct_absorption_at_589_nm_per_μm": 0, "efficiency_of_an_ideal_solar_cell_0.5_μm_thick_by_direct_absorption_percent": 6.8}, "ground_state": {"method": "r²SCAN", "program": "dft", "energy_above_hull_meV_per_atom": 52, "magnetic_order": "none"}, "notes_on_the_results": {"notes": ["Every transition is moved up by 0.58 eV, which makes the least direct gap 2.74 eV, as in HSE06. That is also its band gap, to within 0.02 eV.", "The transition across r²SCAN's least direct gap, at the zone-boundary point k = (0.5, 0, 0), is weak: its Kane energy 2|p|²/m is 0.80 eV, as a mean over polarisations. The first transition at that point whose mean Kane energy is 1 eV or more lies 1.23 eV higher.", "Some polarisation reaches 1 per μm at 2.74 eV, and at 3.57 eV all of them do, a spread of 0.82 eV. The first polarisation lies along c and the last at 5° from a, 79° apart.", "Up to 10 eV, the mean ε₂, smoothed by 0.1 eV, has peaks of 4.0 at 5.0 eV and 5.1 at 7.1 eV.", "The mean index rises by 0.0902 from 656 to 486 nm, for an Abbe number of 13.5, which doesn't count, since the crystal absorbs at or near those wavelengths.", "Sunlight (AM1.5G) offers 3.7 mA/cm² above the band gap of 2.73 eV, of which a film 500 nm thick on a mirror, with no reflection at its front, absorbs 3.1. With only the radiative loss of a perfect absorber with that gap, a film's efficiency would be 6.8%.", "The remaining notes are on the crystal's structure and ground state.", "The crystal lies 52 meV per atom above another structure of this formula, one from the Materials Project in space group Pnma."]}, "run_times": {"this_property": ["HSE06 single point with band energies (18 atoms, 36 k-points, bands at 4 k-points): 28 s on 16 vCPUs (AMD EPYC).", "r²SCAN single point with independent-particle optics (18 atoms, 60 k-points, 165 bands, k·p interpolation between the k-points): 99 s on 4 vCPUs (AMD EPYC).", "r²SCAN single point with independent-particle optics (18 atoms, 60 k-points, 1 k-point for the optics, 48 empty bands): 30 s on 4 vCPUs (AMD EPYC).", "Together these used 16 vCPU-minutes."]}}